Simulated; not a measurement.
{"step": "HfCpN* → Hf(Cp)* + N*", "abbreviations": {"Cp": "cyclopentadienyl, C5H5"}, "face": "HfN(100)", "about": "Part of a network of reactions for the thermal atomic layer deposition of HfN on itself. The slab was cut from the crystal at rev-vdW-DF2's lattice (a = 4.529 Å), and is 6.9 Å thick, with its lowest 50% of atoms held and Hf and N outermost. In rev-vdW-DF2 it had the lowest surface energy of 6 endings with the film's own formula, of 6 low-index faces that aren't polar, each in its smallest cell. In rev-vdW-DF2's tests of this slab with Cl, CO and an adatom, a finer k-mesh than the energies' moved an energy of adsorption by up to 0.02 eV (1.1%), a wider cell (where the site was the same) by 0.01 eV (0.6%), and more held layers by 0.07 eV (3.0%), where the percentages are of those energies' mean size. Its low work function can bring the program's warning of density in the vacuum, but 7.5 Å more vacuum moved the energies of NH₃, NH₂ and Br by at most 0.001 eV (0.1% of their binding). Vibrations are taken on a rigid slab, so by the reduced mass the stretch of a bond to one of its N, other than H's, can be a quarter or more too low.", "method": "Plane-wave PAW DFT in our DFT code. rev-vdW-DF2 made the structures and vibrations, from starts that learned potentials proposed, and r²SCAN+rVV10, optB88-vdW and RPBE are single points on those structures. optB88-vdW is close kin to rev-vdW-DF2, so their agreement shows little, and RPBE has no dispersion, so it binds large fragments too weakly. A star marks what is adsorbed. Each fragment is alone in its cell on a clean face, where a film that grows is crowded and rough. Energies are electronic, with no zero-point energy unless they say so. The slab is Hf40N40, with its lowest 40 atoms held, in a cell of 1.03 nm² by 25 Å, with a dipole correction. Its k-mesh is 2×2 shifted for structures and 3×3 for energies, which are extrapolated from a Gaussian smearing of 0.2 eV. Each energy had a search for lower electronic states. rev-vdW-DF2's also tested for a magnet, and the other methods have spin only where it found one. Wavenumbers are with the slab held still, so by the reduced mass the stretch of a bond to one of its atoms is too low, by up to about half where that atom is much the lighter. Reactants and products are each at their lowest found, and apart, from runs that aren't among those timed here. Atoms count as bonded within 1.22 times the sum of their covalent radii plus 0.1 Å, and hollows of different stacking aren't told apart.", "search": "The learned potential PET-MAD began 18 scans and 40 guesses with the bonds half made, and refined the lowest, which it also tried at 24 other places. Another learned potential climbed from 32 copies of the lowest tops. DFT tried 3 of the lowest paths, and a lower one may exist. Moves between sites and conformers are taken to be faster than the step. One calculator jumped between all these structures, which is the likely cause of any warning on its trajectory's energy.", "known_errors": ["Against 15 barriers of small molecules on Ru, Rh, Ir and NiAl, derived from measurements (three are those of functionals that match molecular beams, one of them RPBE), the mean absolute error was 0.41 eV (46% of the mean size) in rev-vdW-DF2, 0.50 (55%) in r²SCAN+rVV10, 0.35 (39%) in optB88-vdW and 0.16 (18%) in RPBE. On average rev-vdW-DF2 put the 7 from the gas 0.56 eV (77%) too low, the 5 splittings on the surface 0.29 eV (31%) too low and the 3 recombinations 0.28 eV (22%) too high. In rev-vdW-DF2, 29 differences between them of over 0.2 eV (0.87 on average) were 58% off, and 86% had the right sign. So rev-vdW-DF2 missed our pass mark (0.2 eV and 25%, with differences under 50% off and 85% right in sign). RPBE met it. Trends between faces are barely tested. No measured case had a halogen, a precursor or a large ligand, or was on Mo or a silicide.", "In all 26 whole reactions that were checked against tabulated enthalpies (of metal halides, carbonyls and RuO₄), all four methods put the way from the gaseous precursor to the film too far uphill, by a mean 1.6 to 1.9 eV a molecule (47% to 57% of the mean size). Their spread doesn't show this error, and how it's shared among the steps is unknown.", "A random 162 steps were searched again on PET-MAD alone, about three times as hard and from another seed. In rev-vdW-DF2 its top was over 0.1 eV lower (about 14% of a typical barrier) in 24, and that much higher in 11. Only 10 of the lower ones were converged saddles that lead to the products, and those were at most 0.5 eV lower.", "As a test of the program alone, VASP made r²SCAN+rVV10 single points on the same structures for 1099 steps of smaller fragments without spin. Its barriers differed from our DFT code's by a mean 0.004 eV (0.6% of their mean size), and by at most 0.03."], "outcome": "The top is a saddle that was converged on DFT's forces, with a negative curvature along its mode. DFT relaxations from its two sides gave the structures before and after it. Those could stop at 0.05 eV/Å, so either may be a shelf and no true minimum.", "top_above_the_reactants_eV": {"rev-vdW-DF2": 2.74, "r²SCAN+rVV10": 2.84, "optB88-vdW": 2.7, "RPBE": 2.49, "range": "0.35 eV, 13% of their mean size (0.14 eV without RPBE)"}, "reaction_energy_eV": {"rev-vdW-DF2": 2.52, "r²SCAN+rVV10": 2.4, "optB88-vdW": 2.46, "RPBE": 2.14, "range": "0.38 eV, 16% of their mean size (0.12 eV without RPBE)", "signs": "agree"}, "rates": {"about": "By transition-state theory, at kT/h over the highest in free energy of the top and the two sides, with no tunnelling, diffusion or count of equivalent paths. Where two fragments meet, a constant is per site, and is to be multiplied by both coverages. The adsorbate's atoms vibrate harmonically on a rigid slab, with imaginary modes and those under 50 cm⁻¹ raised to that, which understates the entropy of what is loosely bound.", "°C": [200, 300, 400], "forward": {"rev-vdW-DF2_zero_point_change_to_the_top_eV": 0.0, "rev-vdW-DF2_prefactor_over_the_top_at_300_°C_per_s": "4.3e+12", "log10_rate_constant_per_s": {"rev-vdW-DF2": [-16.5, -11.4, -7.8], "r²SCAN+rVV10": [-17.6, -12.3, -8.6], "optB88-vdW": [-16.1, -11.1, -7.5], "RPBE": [-13.8, -9.2, -5.9], "range": [3.8, 3.1, 2.7], "range_without_RPBE": [1.5, 1.2, 1.1]}}, "backward": {"rev-vdW-DF2_zero_point_change_to_the_top_eV": -0.01, "rev-vdW-DF2_prefactor_over_the_top_at_300_°C_per_s": "2.9e+12", "log10_rate_constant_per_s": {"rev-vdW-DF2": [10.3, 10.7, 11.0], "r²SCAN+rVV10": [7.9, 8.7, 9.3], "optB88-vdW": [10.0, 10.5, 10.8], "RPBE": [8.9, 9.6, 10.0], "range": [2.4, 2.0, 1.7], "range_without_RPBE": [2.4, 2.0, 1.7]}}}, "in_rev-vdW-DF2": {"apart": {"HfCpN*": "Hf to 4 Hf and 1 N; C to 1 Hf; N to 1 Hf", "Hf(Cp)*": "Hf to 4 Hf and 1 N", "N*": "N to 2 Hf"}, "along_the_path": {"before": {"eV_against_the_top_on_the_structures_mesh": -2.7, "parting_Hf1–N12_Å": 1.93, "bonded": "Hf to 4 Hf and 1 N; C to 1 Hf; N to 1 Hf"}, "top": {"eV_against_the_top_on_the_structures_mesh": 0.0, "parting_Hf1–N12_Å": 3.11, "bonded": "Hf to 4 Hf and 1 N; N to 2 Hf"}, "after": {"eV_against_the_top_on_the_structures_mesh": -0.11, "parting_Hf1–N12_Å": 3.79, "bonded": "Hf to 4 Hf and 1 N; N to 2 Hf"}}, "at_the_top": {"bonds_to_the_slab_Å": {"Hf1–N(s)": [2.15], "Hf1–Hf(s)": [3.01, 3.07, 3.27, 3.28], "N12–Hf(s)": [2.0, 2.09]}, "own_bonds_Å": {"Hf1–C2": 2.52, "Hf1–C4": 2.52, "C2–C4": 1.42, "Hf1–C6": 2.5, "C4–C6": 1.42, "Hf1–C8": 2.48, "C6–C8": 1.42, "Hf1–C10": 2.49, "C2–C10": 1.42, "C8–C10": 1.42}, "bader_charge_e": -0.89, "bader_charges_e": {"Hf1": 1.09, "C2": -0.16, "C4": -0.15, "C6": -0.17, "C8": -0.15, "C10": -0.17, "N12": -1.39}, "work_function_eV": {"clean": 2.87, "with_it": 3.63}, "d_band_centre_of_the_bonded_atoms_when_clean_eV": 1.44, "largest_move_of_a_slab_atom_Å": 0.52, "wavenumbers_cm-1": "10i 35 38 42 92 122 264 269 277 279 359 586 589 595 755 763 774 827 830 847 860 999 1001 1051 1052 1114 1247 1345 1359 1421 1421 3126 3133 3145 3146 3157", "structure_Å": "Hf1 0.00 0.00 2.12; C2 -1.25 -0.99 4.06; H3 -2.01 -1.75 3.88; C4 0.12 -1.23 4.31; H5 0.61 -2.21 4.35; C6 0.76 0.02 4.50; H7 1.82 0.18 4.71; C8 -0.22 1.04 4.36; H9 -0.04 2.11 4.41; C10 -1.47 0.41 4.09; H11 -2.42 0.92 3.96; N12 0.65 3.00 1.61; Hf(s) -2.00 0.77 -0.08; Hf(s) 1.20 1.85 0.07; Hf(s) 2.18 -1.24 0.00; Hf(s) -0.87 -2.33 0.00; N(s) 0.12 -0.19 -0.02; Hf(s) 0.19 4.55 0.30"}}, "run_times": ["a search for a fragment's poses with the learned potential PET-MAD (92 atoms): 985 s on 16 vCPUs (Intel Xeon).", "a search for a step's saddles with the learned potential PET-MAD (92 atoms): 1,644 s on 16 vCPUs (Intel Xeon).", "rev-vdW-DF2 search for a saddle and its ends in our DFT code, with the learned potential PET-MAD choosing the steps, 2 runs (92 atoms): 873 to 1,322 s each on 16 vCPUs (AMD EPYC).", "rev-vdW-DF2 relaxation of a slab in our DFT code (80 atoms): 41 s on 16 vCPUs (AMD EPYC).", "rev-vdW-DF2 single point on a slab in our DFT code, with a search for lower electronic states, 3 runs (80 to 92 atoms): 50 to 988 s each on 16 vCPUs (AMD EPYC, Intel Xeon).", "r²SCAN+rVV10 single point on a slab in our DFT code, with a search for lower electronic states, 2 runs (80 to 92 atoms): 185 to 290 s each on 16 vCPUs (AMD EPYC, Intel Xeon).", "optB88-vdW single point on a slab in our DFT code, with a search for lower electronic states, 2 runs (80 to 92 atoms): 68 to 103 s each on 16 vCPUs (AMD EPYC, Intel Xeon).", "RPBE single point on a slab in our DFT code, with a search for lower electronic states, 2 runs (80 to 92 atoms): 60 to 330 s each on 16 vCPUs (AMD EPYC, Intel Xeon).", "searches for saddles and their ends with a learned potential, and not DFT (92 atoms): 19 s on one shared H100.", "rev-vdW-DF2 force constants of an adsorbate by finite differences in our DFT code, 2 runs (92 atoms): 825 to 2,045 s each on 16 vCPUs (AMD EPYC, Intel Xeon)."]}